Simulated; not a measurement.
{"formula": "Co3Ni12Ir", "space_group": "P4/mmm", "property": "Bader charges", "method": {"name": "r²SCAN, with Bader's analysis of the density", "program": "our DFT code", "known_error": "In our tests on over 100 crystals, our DFT code's and VASP's mean charges of an element differed by 0.01 e in the median, and by about 0.3 e at most, in perchlorates, where our DFT code's match a calculation with all the electrons."}, "notes": ["Sites are numbered by element in the order of the structure's list, and are given only where an element's atoms differ by 0.05 e or more.", "A Bader charge is not an oxidation state: in a salt it's usually smaller, and in an alloy it also counts how the atoms share the space.", "Our own script averages the atoms' charges, and gives any maximum of the density on a bond between two like atoms of a non-metal or metalloid to those atoms.", "Electrons between the atoms, as in an electride, count as an atom's unless the density has a maximum there.", "The values leave out spin–orbit coupling.", "The remaining notes are on the crystal's structure and ground state.", "r²SCAN puts the magnetic metals Cr, Fe and Co too low in energy beside many of their compounds, so one that has been made can seem unstable, most of all where that element is among its competing phases.", "The magnetic orders were compared without spin–orbit coupling, which is strong on Ir, and can change which is lowest.", "r²SCAN can give a metal moments that are too large, or that the real one lacks, and can choose the wrong order."], "values": {"mean_charges_e": {"Co": 0.23, "Ni": -0.01, "Ir": -0.55}, "charges_of_unlike_sites_e": {"Ni1": -0.09, "Ni2": 0.16, "Ni3": -0.07, "Ni4": -0.07, "Ni5": 0.05}, "mean_basin_volumes_Å3": {"Co": 10.4, "Ni": 10.6, "Ir": 16.1}}, "structure": {"cell": {"a": 3.559, "c": 13.758}, "sites": [["Co", "1a", 0, 0, 0], ["Co", "2g", 0, 0, 0.2446], ["Ni", "1c", 0.5, 0.5, 0], ["Ni", "1d", 0.5, 0.5, 0.5], ["Ni", "2h", 0.5, 0.5, 0.2456], ["Ni", "4i", 0, 0.5, 0.1226], ["Ni", "4i", 0, 0.5, 0.3677], ["Ir", "1b", 0, 0, 0.5]], "relaxed_in": "r²SCAN", "starting_structure": "a calculated one from the Alexandria database"}, "ground_state": {"method": "r²SCAN", "program": "our DFT code", "energy_above_hull_meV_per_atom": 31, "magnetic_order": "ferromagnetic"}, "run_times": {"this_property": ["Our DFT code, r²SCAN single point with Bader charges (16 atoms, 1,352 k-points, spin-polarised): 2.5 min on 16 vCPUs (Intel Xeon)."]}}